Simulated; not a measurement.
{"formula": "Ti3Ir", "space_group": "Pm-3n", "property": "sound speeds, the Debye temperature, and rough estimates of the thermal conductivity", "method": {"name": "Christoffel's equation for sound, starting from the crystal as relaxed in LAK", "program": "VASP 6.6.1", "in_general": "The elastic constants, from strained cells in the ground state's own method, give the speeds and the Debye temperature. Cahill's model gives the conductivity of a glass, and Slack's formula a rough one for the crystal, with no scattering calculated and the anharmonicity guessed from Poisson's ratio. In our test on 51 measured crystals, with r²SCAN's elastic constants, Slack's was typically off by a factor of 2.6, either way. The ground state's own program gives the stresses. Our own scripts fit the elastic constants to them, and apply the published formulas."}, "caution": "Some of these results are doubtful; see the notes after them.", "values": {"longitudinal_sound_speed_of_a_polycrystal_in_km/s": null, "shear_sound_speed_of_a_polycrystal_in_km/s": null, "Debye_mean_of_the_sound_speeds_in_km/s": null, "highest_sound_speed_in_any_direction_in_km/s": null, "lowest_sound_speed_in_any_direction_in_km/s": null, "acoustic_impedance_of_a_polycrystal_in_MRayl": null, "Debye_temperature_from_the_elastic_constants_in_K": null, "least_lattice_thermal_conductivity_at_300_K_by_Cahill's_model_in_W/(m_K)": null, "lattice_thermal_conductivity_at_300_K_by_Slack's_formula_in_W/(m_K)": null}, "structure": {"cell": {"a": 5.058}, "sites": [["Ti", "6c", 0.25, 0, 0.5], ["Ir", "2a", 0, 0, 0]], "relaxed_in": "LAK", "starting_structure": "a measured one from the Crystallography Open Database"}, "notes_on_the_results": {"notes": ["Sound, from the elastic constants by VASP's LAK: not settled. A strained cell lies 1.3 meV per atom lower than it would if its stress were linear in the strain, so the stresses give no reliable elastic constants. That can happen where a strain lets an open shell's orbitals or spins settle into another state, or where the crystal is near an instability."], "on_the_method": {"caveats": ["Its ground state is ferrimagnetic by opposed spins, unequal in size or number, on sites that are all alike in the starting structure."]}}, "run_times": {"this_calculation": ["The learned potential PET-OMat, finite-difference Hessian to precondition DFT's relaxation, 5 runs (8 atoms): 8 to 12 s each on 4 vCPUs (Intel Xeon), summing to 46 s.", "VASP, LAK relaxation in a fixed cell for the elastic constants, 5 runs (8 atoms, 14×14×14 k-mesh, spin-polarised): from 20 min (3 steps) to 2.7 h (4 steps) on 32 vCPUs, summing to 7.5 h.", "VASP, LAK single point for the elastic constants (8 atoms, 14×14×14 k-mesh, spin-polarised): 16 min on 16 vCPUs (AMD EPYC).", "Together these used 243 vCPU-hours."]}}